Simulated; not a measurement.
{"formula": "ZnTiAs2O6", "space_group": "Cm", "property": "second-order optical susceptibility", "method": {"name": "r²SCAN perturbation theory to third order, for the electrons at low frequency with the ions held", "program": "The DFT code, with our own scripts for the figures over directions", "known_error": "In our tests on 17 crystals with gaps over 1.5 eV in r²SCAN, a main entry was typically 15% from the one measured with infrared light and at worst 3 times it, in NaNO₂, and small entries were far rougher."}, "notes": ["The response has local fields but no excitons, and keeps r²SCAN's own gap, which is about 3.2 eV on its k-mesh, though a mesh can miss the band edges.", "d is half of χ⁽²⁾, in Voigt's notation with x along a, y along b and z normal to both. Symmetry, and Kleinman's at low frequency, gives the entries that aren't listed, and all change sign in the inverted crystal.", "A powder's d is Kurtz and Perry's root mean square over orientations, which ignores phase matching. The largest d is a size, without its sign.", "Miller's ratio is the powder's d over the cube of the mean linear susceptibility.", "r²SCAN can make the gap of an oxide of Zn far too narrow and the electrons' response too large, as in our tests it made ZnO's d₃₃ three times what Zu et al. (arXiv:2304.14532) measured.", "The remaining notes are on the crystal's structure and ground state.", "In a wide-gap oxide of Ti, V, Nb, Ta, Mo or W, the gap in r²SCAN is typically 0 to 15% below the measured edge of absorption, by our tests."], "values": {"powder_d_pm_per_V": 5.72, "largest_d_with_pump_and_harmonic_polarised_alike_pm_per_V": 9.38, "light_polarised_for_that_d": "along z", "d_pm_per_V": {"d33": 9.38, "d12": 5.84, "d11": -4.65, "d31": 1.43, "d32": -0.51, "d13": -0.01}, "refractive_indices_for_light_polarised": {"at θ = 10° from z and φ = 180° from x": 1.931, "at θ = 80° from z and φ = 0° from x": 2.094, "along b": 2.149}, "miller_ratio_pm_per_V": 0.168}, "structure": {"cell": {"a": 9.525, "b": 5.705, "c": 6.402, "beta": 128.25}, "sites": [["Zn", "2a", 0, 0, 0], ["Ti", "2a", 0.4969, 0, 0.5647], ["As", "2a", 0.1756, 0, 0.5988], ["As", "2a", 0.6842, 0, 0.0921], ["O", "2a", 0.2411, 0, 0.385], ["O", "2a", 0.7604, 0, 0.8926], ["O", "4b", 0.0221, 0.2413, 0.4169], ["O", "4b", 0.0245, 0.2829, 0.8618]], "relaxed_in": "r²SCAN", "starting_structure": "a calculated one from the Alexandria database"}, "ground_state": {"method": "r²SCAN", "program": "dft", "energy_above_hull_meV_per_atom": 76, "magnetic_order": "none"}, "notes_on_the_results": {"notes": ["The remaining notes are on the crystal's structure and ground state.", "The crystal's relaxation began in space group P1 with 10 atoms in the primitive cell, and ended within 0.03 Å of the higher symmetry of space group Cm."]}, "run_times": {"this_property": ["r²SCAN DFPT Raman tensors and χ⁽²⁾ with their ground state (10 atoms, 3×3×3 k-mesh, 100-point k-mesh for the density and further k-points of its own for the field's response): 4.0 min on 16 vCPUs (Intel Xeon)."]}}